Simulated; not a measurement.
{"subject": "Diffusion of Sc along the Σ9 (114)[1-10] symmetric tilt boundary of Mo (bcc)", "series": ["Solutes and the host's own atoms diffusing along the Σ9 (114)[1-10] symmetric tilt boundary of Mo (bcc), in which the moving element changes", "Diffusion of Sc along grain boundaries of Mo (bcc), in which the boundary changes", "Diffusion of Sc along the Σ9 (114)[1-10] symmetric tilt boundary of metals, in which the host changes"], "method": "Plane-wave PAW r²SCAN, at a cutoff of 450 eV, with no spin–orbit coupling, zero-point energy, tunnelling or entropy. The periodic cell has 144 sites and one defect, 8.9 Å from its images. Its size is fixed, as are the atoms at its second boundary, 13.6 Å away. The perfect crystal's cell has 128 sites, and meshes that are about as dense. A learned potential proposed the defect's forms and the hops between them, some of several atoms at once, within about 4.5 Å of the boundary. An optimiser of ours then relaxed on r²SCAN's forces the forms that might be lowest, and the forms and saddles of the lowest routes, aiming at 0.03 eV/Å, on 5 k-points and with a Gaussian smearing of 0.25 eV. Those runs had no spin. It passed by those of the host's hops that the potential, corrected by the case's DFT results, put about 0.3 eV or more under their route's top. Hops in which atoms pass from site to site in a ring round the cell were left out. Each relaxed hop was traced from end to end, in steps that move no atom by more than about 1 Å, so a short one may have no points but its ends and its top. No frequencies were calculated. Each energy is a single point on 24 k-points, with a search for lower electronic states, extrapolated from a smearing of 0.15 eV. There the program solves a few k-points and interpolates to the rest, and the search's trials take a coarser mesh. The other methods are such single points on r²SCAN's deciding structures, on 24 k-points, scaled to their own volume of Mo: PBEsol (300 eV, lengths × 0.9932) and RPBE (300 eV, lengths × 1.008). Lengths, charges and moments are r²SCAN's. A route is a chain of hops that carries Sc on without end, at least partly along the named direction, and its migration barrier is its highest point over that defect's lowest form. A guest and its vacancy or extra atom travel together, within about half the cell's width, so routes on which they part are left out. Each activation energy counts from the lowest state in its own cell, so where the boundary binds the mover it can have a higher one than the crystal and still carry more. An activation energy adds the cost of forming that defect from the lowest state of Sc in the same cell, with the host's atoms taken from or given to the perfect crystal.", "known_errors": "In random cases without a gap, a second search, twice as hard and on another potential, changed the easiest direction's value by 0.03 eV on average (2% of the mean value), and by over 0.1 eV in 4 of 32, and the other direction's by 0.02 eV on average (1% of the mean value), and by over 0.1 eV in 3 of 32. In tests, mostly of metals' grain boundaries, a new search in a cell of about twice the area changed the easiest direction's value by 0.15 eV on average (8% of the mean value), and by over 0.1 eV in 7 of 12, and the other direction's by 0.13 eV on average (6% of the mean value), and by over 0.1 eV in 3 of 11. One ordered boundary or interface at 0 K isn't a real one, which is more disordered and has many routes.", "lab_check": "This sort missed its lab check, of activation energies in metals. Differences between guests in one metal were off by 0.41 eV, or 148% of their measured size. Differences between metals' self-diffusion were off by 0.50 eV, or 54% of their measured size. Most guests' measurements are of the triple product, which includes segregation, and were compared with the route's top over the guest in the perfect crystal. The median of three of our higher-energy boundaries stood for a polycrystal. Each was taken in its easiest direction, though a real polycrystal needs the harder ones too.", "clean_boundary": {"method": "r²SCAN", "crystal": "bcc", "sigma": 9, "disorientation_deg": 38.94, "energy_J_m2": 2.092, "excess_volume_A": 0.28, "work_of_separation_J_m2": 4.62, "roomiest_hole_radius_A": 2.16, "roomiest_hole_radius_in_the_bulk_A": 1.76, "repeat_in_coincidence_cells": 1, "found_by": "A search of 4,079 trials on interatomic potentials, ranked by the learned PET-MAD, varied the grains' slide, the boundary's number of atoms and its repeat, at the crystal's composition. r²SCAN relaxed the lowest candidates, and this is the lowest of those that ended soundly, or the simplest that ties with it."}, "doubts": ["Some of these results are doubtful; see the notes after them."], "in_the_perfect_crystal": [{"defect": "Sc on a site", "searched": {"PET-MAD": {"starts": 5, "forms": 1}, "r²SCAN": {"forms": 1}}, "forms": [{"form": "A", "Sc": {"neighbours_A": {"Mo": [2.78, 2.78, 2.78, 2.78, 2.78, 2.78, 2.78, 2.78, 3.15, 3.15, 3.15, 3.15, 3.15, 3.15]}, "next_atom_beyond_those_A": 4.46, "Voronoi_volume_A3": 16.3, "from_the_nearest_Mo_site_A": 0.0, "Bader_charge_e": 1.36}, "over_the_lowest_form_eV": {"r²SCAN": 0.0}}], "lowest_form_over_the_lowest_state_of_Sc_here_eV": {"r²SCAN": 0.0, "PBEsol": 0.0, "RPBE": 0.0}}, {"defect": "Sc in place of Mo, with one Mo vacancy", "searched": {"PET-MAD": {"starts": 25, "forms": 7, "paths": 16}, "r²SCAN": {"forms": 4, "paths": 2}}, "forms": [{"form": "A", "Sc": {"neighbours_A": {"Mo": [2.75, 2.75, 2.75, 2.84, 2.84, 2.84, 2.97, 3.05, 3.05, 3.05, 3.26, 3.26, 3.26]}, "next_atom_beyond_those_A": 4.23, "Voronoi_volume_A3": 18.6, "from_the_nearest_Mo_site_A": 0.23, "Bader_charge_e": 1.4}, "emptiest_Mo_site_before_it_was_emptied": {"neighbours_A": {"Mo": [2.73, 2.73, 2.73, 2.73, 2.73, 2.73, 2.73, 2.73, 3.15, 3.15, 3.15, 3.15, 3.15, 3.15]}, "next_atom_beyond_those_A": 4.46, "Voronoi_volume_A3": 15.6}, "nearest_atom_to_that_site_now_A": 2.49, "Sc_to_that_A": 2.49, "over_the_lowest_form_eV": {"r²SCAN": 0.0}}, {"form": "B", "Sc": {"neighbours_A": {"Mo": [2.78, 2.78, 2.78, 2.78, 2.78, 2.78, 2.79, 2.79, 3.14, 3.14, 3.14, 3.14, 3.16, 3.16]}, "next_atom_beyond_those_A": 4.45, "Voronoi_volume_A3": 16.3, "from_the_nearest_Mo_site_A": 0.01, "Bader_charge_e": 1.36}, "emptiest_Mo_site_before_it_was_emptied": {"neighbours_A": {"Mo": [2.73, 2.73, 2.73, 2.73, 2.73, 2.73, 2.73, 2.73, 3.15, 3.15, 3.15, 3.15, 3.15, 3.15]}, "next_atom_beyond_those_A": 4.46, "Voronoi_volume_A3": 15.6}, "nearest_atom_to_that_site_now_A": 2.68, "Sc_to_that_A": 4.44, "over_the_lowest_form_eV": {"r²SCAN": 0.17}}], "lowest_form_over_the_lowest_state_of_Sc_here_eV": {"r²SCAN": 2.94, "PBEsol": 2.89, "RPBE": 2.64}, "main_hops": [{"hop": 1, "between_forms": ["A", "A"], "atoms_that_move_A": [["Sc", 2.26]], "Sc_at_the_top": {"neighbours_A": {"Mo": [2.74, 2.74, 2.74, 2.74, 2.74, 2.74]}, "next_atom_beyond_those_A": 3.39, "Voronoi_volume_A3": 20.3, "Bader_charge_e": 1.4}, "top_over_its_two_ends_eV": {"r²SCAN": [0.7, 0.7]}, "top_over_the_lowest_form_eV": {"r²SCAN": 0.7}}, {"hop": 2, "between_forms": ["A", "B"], "atoms_that_move_A": [["Mo", 2.65]], "Mo_at_the_top": {"neighbours_A": {"Mo": [2.64, 2.67, 2.67, 2.71, 2.71, 2.73]}, "next_atom_beyond_those_A": 3.14, "Voronoi_volume_A3": 19.2, "Bader_charge_e": 0.04}, "top_over_its_two_ends_eV": {"r²SCAN": [1.43, 1.26]}, "top_over_the_lowest_form_eV": {"r²SCAN": 1.43}}], "lowest_route_in_any_direction": {"hops_in_a_repeat": 7, "repeat_A": 2.74, "highest_hop": 2, "migration_barrier_eV": {"r²SCAN": 1.43, "PBEsol": 1.32, "RPBE": 1.28}}}, {"defect": "Sc as an interstitial, or on a site beside an interstitial Mo atom", "not_calculated": "The learned potential put this defect's forms, and any routes that it found, over 1 eV above another's."}], "at_the_boundary": [{"defect": "Sc on a site", "searched": {"PET-MAD": {"starts": 28, "forms": 12}, "r²SCAN": {"forms": 1}}, "forms": [{"form": "A", "Sc": {"height_A": 0.09, "neighbours_A": {"Mo": [2.81, 2.98, 3.05, 3.08, 3.09, 3.1, 3.1, 3.1, 3.1, 3.14, 3.18, 3.32, 3.32, 3.36, 3.36, 3.61, 3.61]}, "next_atom_beyond_those_A": 4.45, "Voronoi_volume_A3": 20.3, "from_the_nearest_Mo_site_A": 0.21, "Bader_charge_e": 1.53}, "over_the_lowest_form_eV": {"r²SCAN": 0.0}}], "lowest_form_over_the_lowest_state_of_Sc_here_eV": {"r²SCAN": 0.0, "PBEsol": 0.0, "RPBE": 0.0}}, {"defect": "Sc in place of Mo, with one Mo vacancy", "searched": {"PET-MAD": {"starts": 284, "forms": 291, "paths": 560}, "r²SCAN": {"forms": 36, "paths": 18, "further_tops_looked_at": 30}}, "forms": [{"form": "A", "Sc": {"height_A": 0.1, "neighbours_A": {"Mo": [3.02, 3.07, 3.07, 3.07, 3.11, 3.11, 3.12, 3.17, 3.18, 3.2, 3.2, 3.21, 3.23, 3.23, 3.64, 3.67]}, "next_atom_beyond_those_A": 4.24, "Voronoi_volume_A3": 21.5, "from_the_nearest_Mo_site_A": 0.27, "Bader_charge_e": 1.54}, "emptiest_Mo_site_before_it_was_emptied": {"height_A": 0.08, "neighbours_A": {"Mo": [2.55, 2.6, 2.64, 2.67, 2.67, 2.67, 2.67, 2.96, 2.97, 3.07, 3.07]}, "next_atom_beyond_those_A": 4.21, "Voronoi_volume_A3": 15.1}, "nearest_atom_to_that_site_now_A": 2.18, "Sc_to_that_A": 2.45, "over_the_lowest_form_eV": {"r²SCAN": 0.0}}, {"form": "B", "Sc": {"height_A": 0.08, "neighbours_A": {"Mo": [2.8, 2.96, 3.05, 3.06, 3.07, 3.08, 3.09, 3.1, 3.14, 3.17, 3.31, 3.32, 3.32, 3.35, 3.59, 3.6]}, "next_atom_beyond_those_A": 4.32, "Voronoi_volume_A3": 20.9, "from_the_nearest_Mo_site_A": 0.22, "Bader_charge_e": 1.51}, "emptiest_Mo_site_before_it_was_emptied": {"height_A": 2.09, "neighbours_A": {"Mo": [2.6, 2.64, 2.72, 2.73, 2.73, 2.8, 2.89, 2.89, 3.12, 3.12, 3.16, 3.17, 3.17]}, "next_atom_beyond_those_A": 4.03, "Voronoi_volume_A3": 16.2}, "nearest_atom_to_that_site_now_A": 2.41, "Sc_to_that_A": 3.05, "over_the_lowest_form_eV": {"r²SCAN": 1.11}}, {"form": "C", "Sc": {"height_A": 1.56, "neighbours_A": {"Mo": [2.65, 2.84, 2.96, 2.98, 3.0, 3.09, 3.09, 3.1, 3.11, 3.33, 3.37, 3.38, 3.42]}, "next_atom_beyond_those_A": 3.49, "Voronoi_volume_A3": 19.8, "from_the_nearest_Mo_site_A": 0.67, "Bader_charge_e": 1.43}, "emptiest_Mo_site_before_it_was_emptied": {"height_A": 1.47, "neighbours_A": {"Mo": [2.63, 2.64, 2.67, 2.67, 2.68, 2.68, 2.73, 2.85, 3.07, 3.17, 3.17, 3.29, 3.29]}, "next_atom_beyond_those_A": 4.32, "Voronoi_volume_A3": 15.7}, "nearest_atom_to_that_site_now_A": 1.81, "Sc_to_that_A": 3.43, "host_atoms_well_off_their_sites": 1, "over_the_lowest_form_eV": {"r²SCAN": 1.38}}, {"form": "D", "Sc": {"height_A": 1.57, "neighbours_A": {"Mo": [2.63, 2.77]}, "next_atom_beyond_those_A": 3.05, "Voronoi_volume_A3": 22.0, "from_the_nearest_Mo_site_A": 0.58, "Bader_charge_e": 1.47}, "emptiest_Mo_site_before_it_was_emptied": {"height_A": 0.3, "neighbours_A": {"Mo": [2.64, 2.85, 2.89, 2.89, 3.02, 3.07, 3.07, 3.14, 3.21, 3.21, 3.29, 3.29, 3.3, 3.38, 3.38, 3.41]}, "next_atom_beyond_those_A": 3.83, "Voronoi_volume_A3": 19.3}, "nearest_atom_to_that_site_now_A": 2.36, "Sc_to_that_A": 2.47, "over_the_lowest_form_eV": {"r²SCAN": 2.15}}, {"form": "E", "Sc": {"height_A": 1.68, "neighbours_A": {"Mo": [2.35, 2.58, 2.69, 2.75, 2.87, 2.87, 2.87, 3.01, 3.04]}, "next_atom_beyond_those_A": 3.12, "Voronoi_volume_A3": 16.5, "from_the_nearest_Mo_site_A": 1.08, "Bader_charge_e": 1.21}, "emptiest_Mo_site_before_it_was_emptied": {"height_A": 1.47, "neighbours_A": {"Mo": [2.63, 2.64, 2.67, 2.67, 2.68, 2.68, 2.73, 2.85, 3.07, 3.17, 3.17, 3.29, 3.29]}, "next_atom_beyond_those_A": 4.32, "Voronoi_volume_A3": 15.7}, "nearest_atom_to_that_site_now_A": 1.5, "Sc_to_that_A": 4.19, "host_atoms_well_off_their_sites": 2, "over_the_lowest_form_eV": {"r²SCAN": 2.61}}], "lowest_form_over_the_lowest_state_of_Sc_here_eV": {"r²SCAN": 1.33, "PBEsol": 1.33, "RPBE": 1.25}, "main_hops": [{"hop": 1, "between_forms": ["D", "B"], "atoms_that_move_A": [["Sc", 2.61]], "Sc_at_the_top": {"height_A": 1.08, "neighbours_A": {"Mo": [2.57, 2.71, 2.91, 2.95, 3.03, 3.18, 3.2, 3.28]}, "next_atom_beyond_those_A": 3.38, "Voronoi_volume_A3": 23.2, "Bader_charge_e": 1.44}, "top_over_its_two_ends_eV": {"r²SCAN": [0.28, 1.32]}, "top_over_the_lowest_form_eV": {"r²SCAN": 2.43}}, {"hop": 2, "between_forms": ["one that isn't listed", "one that isn't listed"], "atoms_that_move_A": [["Mo", 2.34], ["Mo", 1.24]], "Mo_at_the_top": {"height_A": 0.6, "neighbours_A": {"Mo": [2.39, 2.48, 2.59, 2.64, 2.87, 3.04]}, "next_atom_beyond_those_A": 3.14, "Voronoi_volume_A3": 17.6, "Bader_charge_e": -0.11}, "top_over_the_lowest_form_eV": {"r²SCAN": 3.16}}, {"hop": 3, "between_forms": ["C", "E"], "atoms_that_move_A": [["Sc", 2.51], ["Mo", 2.21]], "Sc_at_the_top": {"height_A": 1.77, "neighbours_A": {"Mo": [2.39, 2.51, 2.69, 2.86, 2.87]}, "next_atom_beyond_those_A": 3.16, "Voronoi_volume_A3": 19.2, "Bader_charge_e": 1.23}, "top_over_its_two_ends_eV": {"r²SCAN": [1.84, 0.61]}, "top_over_the_lowest_form_eV": {"r²SCAN": 3.22}}, {"hop": 4, "between_forms": ["one that isn't listed", "one that isn't listed"], "atoms_that_move_A": [["Mo", 2.36], ["Mo", 1.29]], "Mo_at_the_top": {"height_A": 0.62, "neighbours_A": {"Mo": [2.39, 2.48, 2.61, 2.62, 2.85, 3.01]}, "next_atom_beyond_those_A": 3.18, "Voronoi_volume_A3": 17.7, "Bader_charge_e": -0.09}, "top_over_the_lowest_form_eV": {"r²SCAN": 3.24}}], "lowest_route_along_[1-10]": {"hops_in_a_repeat": 12, "repeat_A": {"[1-10]": 4.46, "[22-1]": 0.0}, "highest_hop": 1, "migration_barrier_eV": {"r²SCAN": 2.43, "PBEsol": 2.47, "RPBE": 2.23}}, "lowest_route_along_[22-1]": {"hops_in_a_repeat": 14, "repeat_A": {"[1-10]": 2.23, "[22-1]": 4.73}, "highest_hop": 4, "migration_barrier_eV": {"r²SCAN": 3.24, "PBEsol": 3.1, "RPBE": 3.07}}}, {"defect": "Sc as an interstitial, or on a site beside an interstitial Mo atom", "searched": {"PET-MAD": {"starts": 189, "forms": 118, "paths": 959}, "r²SCAN": {"forms": 9, "paths": 5, "further_tops_looked_at": 30}}, "forms": [{"form": "A", "Sc": {"height_A": 0.09, "neighbours_A": {"Mo": [2.88, 3.08, 3.13, 3.13, 3.13, 3.15, 3.15, 3.15, 3.15, 3.2, 3.24, 3.25, 3.26, 3.36, 3.36, 3.37, 3.37, 3.72, 3.72]}, "next_atom_beyond_those_A": 4.72, "Voronoi_volume_A3": 20.6, "from_the_nearest_Mo_site_A": 0.22, "Bader_charge_e": 1.57}, "Mo_atom_farthest_off_a_site": {"height_A": 0.06, "neighbours_A": {"Mo": [2.41, 2.54, 2.56, 2.57, 2.73, 2.77, 2.79]}, "next_atom_beyond_those_A": 3.25, "Voronoi_volume_A3": 16.0, "from_the_nearest_Mo_site_A": 1.24}, "Sc_to_that_A": 3.25, "host_atoms_well_off_their_sites": 2, "over_the_lowest_form_eV": {"r²SCAN": 0.0}}, {"form": "B", "Sc": {"height_A": 0.11, "neighbours_A": {"Mo": [2.87, 3.09, 3.1, 3.14, 3.14, 3.14, 3.14, 3.15, 3.15, 3.22, 3.22, 3.25, 3.25, 3.36, 3.36, 3.38, 3.38, 3.71, 3.74]}, "next_atom_beyond_those_A": 4.74, "Voronoi_volume_A3": 20.6, "from_the_nearest_Mo_site_A": 0.2, "Bader_charge_e": 1.57}, "Mo_atom_farthest_off_a_site": {"height_A": 0.13, "neighbours_A": {"Mo": [2.41, 2.53, 2.56, 2.58, 2.75, 2.75, 2.79]}, "next_atom_beyond_those_A": 3.25, "Voronoi_volume_A3": 16.0, "from_the_nearest_Mo_site_A": 1.22}, "Sc_to_that_A": 3.25, "host_atoms_well_off_their_sites": 2, "over_the_lowest_form_eV": {"r²SCAN": 0.03}}, {"form": "C", "Sc": {"height_A": 0.1, "neighbours_A": {"Mo": [2.86, 3.08, 3.11, 3.13, 3.13, 3.13, 3.14, 3.15, 3.16, 3.21, 3.23, 3.26, 3.27, 3.35, 3.36, 3.37, 3.38, 3.71, 3.73]}, "next_atom_beyond_those_A": 4.73, "Voronoi_volume_A3": 20.6, "from_the_nearest_Mo_site_A": 0.21, "Bader_charge_e": 1.57}, "Mo_atom_farthest_off_a_site": {"height_A": 0.01, "neighbours_A": {"Mo": [2.4, 2.51, 2.55, 2.6, 2.73, 2.79, 2.79]}, "next_atom_beyond_those_A": 3.24, "Voronoi_volume_A3": 16.0, "from_the_nearest_Mo_site_A": 1.23}, "Sc_to_that_A": 3.27, "host_atoms_well_off_their_sites": 2, "over_the_lowest_form_eV": {"r²SCAN": 0.04}}, {"form": "D", "Sc": {"height_A": 0.01, "neighbours_A": {"Mo": [2.82, 2.83, 2.91, 2.94, 2.97, 3.08, 3.09, 3.11, 3.19, 3.2, 3.2, 3.24, 3.26, 3.4]}, "next_atom_beyond_those_A": 3.56, "Voronoi_volume_A3": 19.5, "from_the_nearest_Mo_site_A": 0.34, "Bader_charge_e": 1.5}, "Mo_atom_farthest_off_a_site": {"height_A": 0.77, "neighbours_A": {"Mo": [2.35, 2.51, 2.53, 2.66, 2.88, 2.89, 2.97], "Sc": [2.83]}, "next_atom_beyond_those_A": 3.09, "Voronoi_volume_A3": 15.6, "from_the_nearest_Mo_site_A": 1.4}, "Sc_to_that_A": 2.83, "host_atoms_well_off_their_sites": 3, "over_the_lowest_form_eV": {"r²SCAN": 0.88}}, {"form": "E", "Sc": {"height_A": 0.87, "neighbours_A": {"Mo": [2.36, 2.61, 2.61, 2.83, 2.83, 2.98, 2.98, 2.99, 3.01, 3.01, 3.16]}, "next_atom_beyond_those_A": 3.48, "Voronoi_volume_A3": 16.4, "from_the_nearest_Mo_site_A": 1.36, "Bader_charge_e": 1.18}, "host_atoms_well_off_their_sites": 2, "over_the_lowest_form_eV": {"r²SCAN": 2.31}}, {"form": "F", "Sc": {"height_A": 1.52, "neighbours_A": {"Mo": [2.44, 2.57, 2.73, 2.73, 2.73, 2.74, 2.74, 3.01, 3.02, 3.03]}, "next_atom_beyond_those_A": 3.32, "Voronoi_volume_A3": 15.9, "from_the_nearest_Mo_site_A": 0.96, "Bader_charge_e": 1.18}, "Mo_atom_farthest_off_a_site": {"height_A": 0.53, "neighbours_A": {"Mo": [2.36, 2.44, 2.65, 2.65, 2.74, 2.84], "Sc": [2.57]}, "next_atom_beyond_those_A": 3.01, "Voronoi_volume_A3": 15.1, "from_the_nearest_Mo_site_A": 1.69}, "Sc_to_that_A": 2.57, "host_atoms_well_off_their_sites": 2, "over_the_lowest_form_eV": {"r²SCAN": 2.44}}], "lowest_form_over_the_lowest_state_of_Sc_here_eV": {"r²SCAN": 1.29, "PBEsol": 1.19, "RPBE": 1.11}, "main_hops": [{"hop": 1, "between_forms": ["B", "one that isn't listed"], "atoms_that_move_A": [["Mo", 4.35], ["Mo", 2.0], ["Mo", 1.21]], "Mo_at_the_top": {"height_A": 1.44, "neighbours_A": {"Mo": [2.37, 2.53, 2.54, 2.54, 2.62], "Sc": [2.37]}, "next_atom_beyond_those_A": 2.97, "Voronoi_volume_A3": 14.8, "Bader_charge_e": -0.33}, "top_over_the_lowest_form_eV": {"r²SCAN": 2.84}}, {"hop": 2, "between_forms": ["D", "E"], "atoms_that_move_A": [["Mo", 2.61], ["Sc", 2.41], ["Mo", 1.42], ["Mo", 1.34]], "Sc_at_the_top": {"height_A": 0.65, "neighbours_A": {"Mo": [2.33, 2.47, 2.62, 2.68, 2.72, 2.85, 2.92, 2.97, 3.09]}, "next_atom_beyond_those_A": 3.5, "Voronoi_volume_A3": 16.1, "Bader_charge_e": 1.09}, "top_over_its_two_ends_eV": {"r²SCAN": [1.97, 0.54]}, "top_over_the_lowest_form_eV": {"r²SCAN": 2.85}}, {"hop": 3, "between_forms": ["F", "A"], "atoms_that_move_A": [["Mo", 3.31], ["Sc", 2.21], ["Mo", 1.67], ["Mo", 1.23]], "Sc_at_the_top": {"height_A": 1.25, "neighbours_A": {"Mo": [2.34, 2.61, 2.61, 2.62, 2.73, 2.82, 2.93, 2.93]}, "next_atom_beyond_those_A": 3.2, "Voronoi_volume_A3": 16.2, "Bader_charge_e": 1.13}, "top_over_its_two_ends_eV": {"r²SCAN": [0.62, 3.06]}, "top_over_the_lowest_form_eV": {"r²SCAN": 3.06}}], "lowest_route_along_[1-10]": {"hops_in_a_repeat": 6, "repeat_A": {"[1-10]": 4.46, "[22-1]": 0.0}, "highest_hop": 2, "migration_barrier_eV": {"r²SCAN": 2.85, "PBEsol": 2.83, "RPBE": 2.89}}, "lowest_route_along_[22-1]": {"hops_in_a_repeat": 5, "repeat_A": {"[1-10]": 2.23, "[22-1]": 4.73}, "highest_hop": 3, "migration_barrier_eV": {"r²SCAN": 3.06, "PBEsol": 3.0, "RPBE": 3.09}}}], "result": {"in the perfect crystal": {"carried_in_r²SCAN_by": "Sc in place of Mo, with one Mo vacancy", "activation_energy_eV": {"r²SCAN": 4.37, "PBEsol": 4.22, "RPBE": 3.92}}, "along [1-10]": {"carried_in_r²SCAN_by": "Sc in place of Mo, with one Mo vacancy", "activation_energy_eV": {"r²SCAN": 3.76, "PBEsol": 3.79, "RPBE": 3.48}}, "along [22-1]": {"carried_in_r²SCAN_by": "Sc as an interstitial, or on a site beside an interstitial Mo atom", "activation_energy_eV": {"r²SCAN": 4.35, "PBEsol": 4.19, "RPBE": 4.2}}, "segregation_energy_eV_negative_if_bound": {"r²SCAN": -1.38, "PBEsol": -1.27, "RPBE": -1.31}, "easiest_top_over_the_lowest_state_in_the_perfect_crystal_eV": {"r²SCAN": 2.38, "PBEsol": 2.53, "RPBE": 2.17}, "easiest_direction_less_the_perfect_crystal_eV": {"r²SCAN": -0.61, "PBEsol": -0.42, "RPBE": -0.44}, "agreement": "The methods agree on the sign. In r²SCAN, PBEsol and RPBE the activation energy is lower along the boundary. They span 0.19 eV, or 31% of the largest.", "with_the_segregation_energy_counted": {"about": "That difference plus the segregation energy is the change in the activation energy of the flux of Sc, while it's dilute and in equilibrium with the perfect crystal. A strongly bound one soon fills its sites, and then gains less.", "easiest_direction_less_the_perfect_crystal_eV": {"r²SCAN": -1.99, "PBEsol": -1.69, "RPBE": -1.75}, "agreement": "The methods agree on the sign. In r²SCAN, PBEsol and RPBE that flux has a lower activation energy along the boundary. They span 0.30 eV, or 15% of the largest."}, "log10_rates": {"about": "The common logarithm of (kT/h) exp(−E/kT), per second, with that activation energy as E. The prefactor is assumed, and entropies and correlation are left out, so it may be off by a few powers of ten.", "at_100_C": {"easiest direction": {"r²SCAN": -37.9, "PBEsol": -38.3, "RPBE": -34.1, "spread": 4.2}, "perfect crystal": {"r²SCAN": -46.1, "PBEsol": -44.1, "RPBE": -40.1, "spread": 6.0}}, "at_400_C": {"easiest direction": {"r²SCAN": -15.0, "PBEsol": -15.2, "RPBE": -12.9, "spread": 2.3}, "perfect crystal": {"r²SCAN": -19.6, "PBEsol": -18.4, "RPBE": -16.2, "spread": 3.4}}}}, "structures": {"of": "Sc in place of Mo, with one Mo vacancy, at the boundary, relaxed in r²SCAN", "cell_A": [[8.9117, 0.0, 0.0], [0.0, 9.4523, 0.0], [0.0, 0.0, 27.2938]], "boundary_at_z_A": 13.65, "symbols": "Mo Mo Mo Mo Mo Mo Mo Mo Mo Mo Mo Mo Mo Mo Mo Mo Mo Mo Mo Mo Mo Mo Mo Mo Mo Mo Mo Mo Mo Mo Mo Mo Mo Mo Mo Mo Mo Mo Mo Mo Mo Mo Mo Mo Mo Mo Mo Mo Mo Mo Mo Mo Mo Mo Mo Mo Mo Mo Mo Mo Mo Mo Mo Mo Mo Mo Mo Mo Mo Mo Mo Mo Mo Mo Mo Mo Mo Mo Mo Mo Mo Mo Mo Mo Mo Mo Mo Mo Mo Mo Mo Mo Mo Mo Mo Mo Mo Mo Mo Mo Mo Mo Mo Mo Mo Mo Mo Mo Mo Mo Mo Mo Mo Mo Mo Mo Mo Mo Mo Mo Mo Mo Mo Mo Mo Mo Mo Mo Mo Mo Mo Mo Mo Mo Mo Mo Mo Mo Mo Mo Mo Mo Sc", "lowest_form_A": [[1.11, 3.7, 0.08], [1.11, 1.07, 0.3], [-1.11, 3.19, 1.47], [3.34, 0.53, 25.36], [-1.11, 3.08, 26.03], [5.57, 3.7, 0.08], [5.57, 1.07, 0.3], [3.34, 3.19, 1.47], [7.8, 0.53, 25.36], [3.34, 3.08, 26.03], [3.34, 8.43, 0.08], [3.34, 5.8, 0.3], [1.11, 7.92, 1.47], [5.57, 5.26, 25.36], [1.11, 7.8, 26.03], [7.8, 8.43, 0.08], [7.8, 5.8, 0.3], [5.57, 7.92, 1.47], [10.03, 5.26, 25.36], [5.57, 7.8, 26.03], [3.34, 0.63, 2.1], [1.12, 2.67, 2.88], [1.12, 0.06, 3.57], [3.34, 2.13, 4.37], [1.12, 4.26, 5.07], [1.11, 1.62, 5.85], [-1.11, 3.74, 6.55], [3.34, 1.1, 7.35], [1.11, 3.22, 8.06], [1.11, 0.58, 8.86], [-1.12, 2.7, 9.53], [3.33, 0.04, 10.34], [1.11, 2.14, 11.03], [-1.14, 4.2, 11.73], [3.35, 1.63, 12.41], [3.3, 1.5, 15.06], [-1.14, 4.1, 15.74], [1.11, 2.04, 16.46], [1.11, 4.66, 17.19], [-1.12, 2.6, 17.97], [1.11, 0.48, 18.64], [1.11, 3.1, 19.44], [3.34, 0.99, 20.15], [-1.12, 3.63, 20.95], [1.11, 1.52, 21.65], [1.12, 4.14, 22.42], [3.34, 2.02, 23.14], [-1.11, 4.68, 23.93], [1.12, 2.56, 24.64], [7.8, 0.63, 2.1], [5.57, 2.67, 2.88], [5.57, 0.06, 3.57], [7.8, 2.13, 4.37], [5.57, 4.26, 5.07], [5.57, 1.63, 5.84], [3.34, 3.74, 6.55], [7.8, 1.1, 7.35], [5.57, 3.22, 8.05], [5.57, 0.58, 8.81], [3.34, 2.7, 9.52], [7.81, 0.04, 10.34], [5.57, 2.16, 11.0], [3.37, 4.2, 11.73], [7.79, 1.63, 12.41], [5.57, 1.02, 13.74], [5.57, 3.67, 13.85], [7.84, 1.5, 15.06], [3.37, 4.1, 15.74], [5.57, 2.05, 16.48], [5.57, 4.67, 17.16], [3.34, 2.6, 17.97], [5.57, 0.48, 18.68], [5.57, 3.1, 19.44], [7.8, 0.99, 20.15], [3.34, 3.63, 20.95], [5.57, 1.52, 21.66], [5.57, 4.14, 22.42], [7.8, 2.02, 23.14], [3.34, 4.68, 23.93], [5.57, 2.56, 24.64], [5.57, 5.35, 2.1], [3.34, 7.39, 2.87], [3.34, 4.79, 3.57], [5.57, 6.86, 4.36], [3.34, 8.99, 5.07], [3.34, 6.36, 5.84], [1.11, 8.47, 6.56], [5.57, 5.83, 7.35], [3.33, 7.95, 8.07], [3.33, 5.32, 8.81], [1.11, 7.45, 9.54], [5.57, 4.78, 10.32], [3.32, 6.92, 11.03], [1.11, 9.02, 12.1], [5.57, 6.4, 12.4], [3.34, 5.75, 13.74], [3.25, 8.45, 13.85], [5.57, 6.3, 15.1], [1.11, 8.89, 15.5], [3.33, 6.81, 16.48], [3.34, 9.39, 17.16], [1.11, 7.34, 17.98], [3.33, 5.2, 18.69], [3.34, 7.84, 19.43], [5.57, 5.72, 20.15], [1.12, 8.36, 20.95], [3.34, 6.25, 21.66], [3.34, 8.87, 22.42], [5.57, 6.75, 23.14], [1.11, 9.41, 23.93], [3.34, 7.28, 24.64], [10.02, 5.35, 2.1], [7.8, 7.39, 2.87], [7.8, 4.79, 3.57], [10.03, 6.86, 4.37], [7.8, 8.99, 5.07], [7.8, 6.36, 5.84], [5.57, 8.47, 6.55], [10.02, 5.83, 7.34], [7.8, 7.95, 8.07], [7.8, 5.32, 8.81], [5.57, 7.43, 9.52], [10.02, 4.77, 10.31], [7.82, 6.92, 11.03], [5.57, 8.92, 11.74], [10.02, 6.4, 12.41], [7.8, 5.74, 13.74], [7.88, 8.45, 13.85], [10.02, 6.29, 15.11], [5.57, 8.83, 15.74], [7.81, 6.81, 16.48], [7.8, 9.39, 17.16], [5.57, 7.32, 17.98], [7.8, 5.2, 18.69], [7.8, 7.84, 19.44], [10.02, 5.72, 20.16], [5.57, 8.36, 20.95], [7.8, 6.25, 21.66], [7.8, 8.87, 22.42], [10.03, 6.75, 23.14], [5.57, 9.41, 23.93], [7.8, 7.28, 24.64], [1.11, 3.48, 13.74]], "top_of_the_easiest_route_A": [[1.11, 3.7, 0.08], [1.11, 1.07, 0.3], [-1.11, 3.19, 1.47], [3.34, 0.53, 25.36], [-1.11, 3.08, 26.03], [5.57, 3.7, 0.08], [5.57, 1.07, 0.3], [3.34, 3.19, 1.47], [7.8, 0.53, 25.36], [3.34, 3.08, 26.03], [3.34, 8.43, 0.08], [3.34, 5.8, 0.3], [1.11, 7.92, 1.47], [5.57, 5.26, 25.36], [1.11, 7.8, 26.03], [7.8, 8.43, 0.08], [7.8, 5.8, 0.3], [5.57, 7.92, 1.47], [10.03, 5.26, 25.36], [5.57, 7.8, 26.03], [3.34, 0.63, 2.08], [1.11, 2.66, 2.87], [1.11, 0.06, 3.56], [3.33, 2.13, 4.35], [1.1, 4.25, 5.05], [1.1, 1.62, 5.82], [-1.13, 3.74, 6.52], [3.32, 1.09, 7.32], [1.09, 3.2, 8.02], [1.09, 0.57, 8.81], [-1.15, 2.69, 9.5], [3.31, 0.03, 10.28], [1.07, 2.18, 11.02], [-1.18, 4.24, 11.72], [3.33, 1.61, 12.38], [1.15, 1.09, 13.78], [3.36, 1.56, 15.13], [1.14, 2.04, 16.58], [1.16, 4.69, 17.26], [-1.09, 2.62, 17.94], [1.14, 0.47, 18.72], [1.13, 3.11, 19.49], [3.36, 0.99, 20.18], [-1.1, 3.63, 20.96], [1.13, 1.52, 21.68], [1.12, 4.14, 22.44], [3.35, 2.02, 23.15], [-1.11, 4.68, 23.93], [1.12, 2.56, 24.65], [7.79, 0.63, 2.09], [5.56, 2.66, 2.86], [5.56, 0.06, 3.56], [7.79, 2.13, 4.35], [5.55, 4.25, 5.05], [5.55, 1.62, 5.82], [3.32, 3.73, 6.52], [7.78, 1.1, 7.31], [5.54, 3.2, 8.03], [5.54, 0.57, 8.79], [3.31, 2.69, 9.5], [7.77, 0.04, 10.27], [5.55, 2.14, 10.99], [3.32, 4.18, 11.7], [7.77, 1.66, 12.4], [5.54, 1.03, 13.77], [5.51, 3.67, 13.51], [7.77, 1.28, 15.18], [3.34, 4.12, 15.8], [5.62, 2.09, 16.51], [5.6, 4.67, 17.18], [3.38, 2.6, 18.01], [5.59, 0.48, 18.72], [5.6, 3.11, 19.46], [7.82, 1.0, 20.17], [3.36, 3.64, 20.97], [5.58, 1.52, 21.68], [5.58, 4.14, 22.43], [7.81, 2.02, 23.14], [3.35, 4.68, 23.94], [5.58, 2.56, 24.65], [5.56, 5.35, 2.09], [3.34, 7.39, 2.86], [3.33, 4.79, 3.56], [5.56, 6.86, 4.35], [3.33, 8.98, 5.05], [3.33, 6.35, 5.81], [1.09, 8.46, 6.53], [5.55, 5.82, 7.32], [3.31, 7.93, 8.02], [3.31, 5.3, 8.77], [1.09, 7.41, 9.49], [5.54, 4.76, 10.3], [3.3, 6.87, 10.98], [1.09, 8.91, 11.79], [5.5, 6.36, 12.39], [3.3, 5.75, 13.74], [3.31, 8.37, 13.63], [5.51, 6.29, 15.16], [1.16, 8.85, 15.75], [3.36, 6.81, 16.52], [3.38, 9.39, 17.22], [1.14, 7.32, 18.03], [3.37, 5.2, 18.71], [3.36, 7.82, 19.48], [5.6, 5.71, 20.18], [1.13, 8.36, 20.99], [3.36, 6.24, 21.68], [3.36, 8.87, 22.44], [5.58, 6.75, 23.15], [1.12, 9.41, 23.94], [3.35, 7.28, 24.65], [10.02, 5.35, 2.09], [7.79, 7.39, 2.86], [7.79, 4.79, 3.56], [10.01, 6.86, 4.35], [7.78, 8.98, 5.05], [7.78, 6.35, 5.81], [5.55, 8.46, 6.53], [10.0, 5.82, 7.31], [7.78, 7.94, 8.02], [7.77, 5.3, 8.77], [5.54, 7.41, 9.49], [9.98, 4.76, 10.27], [7.77, 6.89, 10.95], [5.53, 8.92, 11.73], [9.98, 6.31, 12.38], [7.71, 5.98, 13.75], [7.8, 8.45, 13.34], [10.06, 6.36, 15.14], [5.55, 8.81, 15.79], [7.82, 6.76, 16.5], [7.81, 9.35, 17.26], [5.59, 7.31, 18.02], [7.83, 5.19, 18.68], [7.82, 7.83, 19.48], [10.04, 5.72, 20.2], [5.59, 8.36, 20.98], [7.81, 6.24, 21.67], [7.81, 8.87, 22.44], [10.04, 6.75, 23.16], [5.58, 9.41, 23.94], [7.8, 7.28, 24.64], [-0.25, 3.8, 14.73]]}, "notes_on_the_results": {"doubts": ["For Sc as an interstitial, or on a site beside an interstitial Mo atom, at the boundary: its highest hop along [1-10] moves 4 atoms at once, by 7.8 Å in all, in a cell only 8.9 Å wide, so its barrier may depend on that width.", "For Sc as an interstitial, or on a site beside an interstitial Mo atom, at the boundary: its highest hop along [22-1] moves 4 atoms at once, by 8.4 Å in all, in a cell only 8.9 Å wide, so its barrier may depend on that width."]}, "run_times": ["search for forms and paths on the learned potential PET-MAD, 35 runs (127 to 145 atoms): 1 to 2,816 s each on 8 vCPUs (AMD EPYC, AMD EPYC 9755, Intel Xeon).", "search for forms and paths on the learned potential PET-MAD, 3 runs (143 to 145 atoms): 73 to 7,310 s each on 16 vCPUs (AMD EPYC 9755, Intel Xeon Platinum 8488C).", "force constants on the learned potential PET-MAD, from which DFT's optimiser starts, 26 runs (143 to 145 atoms): 40 to 266 s each on 8 vCPUs (AMD EPYC 9755).", "r²SCAN relaxations of forms, paths and saddles in the DFT code, 38 runs (143 to 145 atoms): 12 to 281 s each on one H100.", "r²SCAN single point, with a search for lower electronic states, in the DFT code, 24 runs (127 to 145 atoms): 34 to 61 s each on one H100.", "PBEsol stresses of the perfect crystal, for its lattice, in the DFT code (1 atoms): 5 s on 16 vCPUs (AMD EPYC).", "PBEsol single point, with a search for lower electronic states, in the DFT code, 13 runs (127 to 145 atoms): 21 to 30 s each on one H100.", "RPBE stresses of the perfect crystal, for its lattice, in the DFT code (1 atoms): 4 s on 16 vCPUs (AMD EPYC).", "RPBE single point, with a search for lower electronic states, in the DFT code, 13 runs (127 to 145 atoms): 16 to 36 s each on one H100.", "r²SCAN single point, with a search for lower electronic states, in the DFT code (144 atoms): 53 s on one H200.", "PBEsol single point, with a search for lower electronic states, in the DFT code (144 atoms): 33 s on one H200.", "RPBE single point, with a search for lower electronic states, in the DFT code (144 atoms): 27 s on one H200.", "r²SCAN relaxations of forms, paths and saddles in the DFT code, 6 runs (127 to 128 atoms): 376 to 1,126 s each on 8 vCPUs (AMD EPYC 9755).", "r²SCAN single point, with a search for lower electronic states, in the DFT code (128 atoms): 265 s on 16 vCPUs (AMD EPYC).", "PBEsol single point, with a search for lower electronic states, in the DFT code (128 atoms): 143 s on 16 vCPUs (AMD EPYC).", "RPBE single point, with a search for lower electronic states, in the DFT code (128 atoms): 108 s on 16 vCPUs (AMD EPYC)."]}